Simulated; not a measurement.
{"film": "amorphous In–Al–Zn oxide (In:Al:Zn = 3:1:2)", "defect": "one H in an oxygen vacancy", "series": "Single H atoms in oxygen vacancies in amorphous In–Al–Zn oxide (In:Al:Zn = 3:1:2), from site to site", "method": "Plane-wave PAW DFT in our DFT code, at the one k-point (¼, ¼, ¼) and at the film's own fixed lattice. r²SCAN found the structures, with the middle of a smooth cutoff at 330 eV in the searches and then at 540 eV. HSE06, DD-PBE0 and HISS are single points at those structures, at 510 eV. DD-PBE0 has 1/ε∞ = 0.274 of exact exchange, by the film's calculated ε∞, and HISS is a double range-separated hybrid. An even number of electrons was relaxed without spin, and then tested for a lower magnetic state in r²SCAN, but in the hybrids only at saddles with a narrow gap. \"HSE06, relaxed\" is no single point, but has each structure converged again in HSE06. At each charge DFT relaxed starting structures about the site, and for a full shell that stayed there a learned potential proposed more. The lowest form at the site was taken, which needn't be the lowest in the cell. Where hops were searched, it then settled, step by step, into any lower minimum that it reaches with its electrons kept, either over less than 0.2 eV or, if that minimum is no hop away, by a way no higher than its lowest hop. Values are for the settled form unless they say otherwise. Only forms with the H on metal were searched, and a hydroxyl beside trapped electrons may lie lower, as one did by 1.1 eV in r²SCAN in a cell of amorphous SnO₂. Further electrons count as the defect's if a metal within 4.2 Å of the H has a good share of them, so their trap may be a new bond beside it. Some starts at −1 moved metals, an O or the H by 1 to 3 Å to make room for one, and how fast such a form arises is unknown. The learned potential followed up only the first round of those starts, and only where that gave a new or lower form. A formation energy has the Fermi level at the conduction edge, counts O from ½O₂ and H from ½H₂ at rest, and has Kumagai and Oba's correction for a charge's images. A level (q/q′) is the Fermi level at which those charges tie. Levels are counted from the same method's conduction edge in the perfect cell, with its atoms at rest, so a negative one is in the gap and a positive one in the band. That edge is at Γ, from a 2×2×2 mesh. Electrons that spread over more than a quarter of the atoms are the band's, and give no value. Atoms' shares and charges, lengths and harmonic wavenumbers are r²SCAN's. A free energy adds the ideal gas and three modes for each atom that comes or goes, and no other change in the film's vibrations or edges. To see whether the glass itself had relaxed, each full shell's form was undone, with any missing O put back in the best of up to 25 holes. A form one hop away wasn't, and may include such a gain. It's the end of one of the lowest few hops, and others may end lower. A metal counts as bonded to O and to H within 2.65 and 2.45 Å for In, 2.35 and 2.2 Å for Al and 2.5 and 2.25 Å for Zn. A bond to O is broken or made if it passes that by 0.15 Å on both sides. Coordinates are in Å from the O, the vacant site, the H or the middle of two H.", "film's_making": "The film is modelled by 6 cubic and periodic cells of 154 atoms, with no surface and no hydrogen of their own. They're fully oxidised (In at +3, Al at +3, Zn at +2), so no cation dopes them, and they have no carriers. A learned potential cooled each from a melt, at 30 K/ps from 1,900 to 700 K, at no pressure. Its cations began mixed at random, and cells so small can't show whether they would separate. r²SCAN relaxed the cells to zero pressure, though a cube keeps a shear stress, mostly of 1 to 2 GPa, and aged them: it put a vacancy (neutral, and +2) or a proton at each O, or a hydride beside each metal atom, relaxed, undid that and relaxed again, and kept forms that were over 0.04 eV lower with no O–O or metal–metal bond. A wider search can still find lower ones. A sputtered or ALD film isn't made so, and its structure may differ.", "known_errors": "A random sample of defects was repeated, across some tens of amorphous oxides of In or Sn with various other cations. At the same structures, 34 r²SCAN levels differed in VASP by 0.03 eV, and 70 formation energies by 0.05 (root mean squares; 2 and 4% of the gap). From each method's conduction edge, 136 levels lay on average 0.53 eV higher in r²SCAN than in the RPA with G₀W₀'s edge, and 0.38 higher in HSE06 (20 and 14% of G₀W₀'s gap). DD-PBE0's and HISS's differed from the RPA's by 2 and 4% of it (root mean squares), though their gaps are 19 and 23% wider. None of those was a one-electron level, or that of a hydroxyl's own search. The following tests are of the same methods in amorphous In–Ga–Zn oxides, and not in this film. At 34 sites r²SCAN's search was repeated with twice the effort and another seed. Of their 60 forms, 49 kept their energy within 0.05 eV. Seven came out lower, by up to 0.4 eV (about 30% of r²SCAN's gap), and four higher, by up to 0.75. Forms in five compositions were relaxed again in cells eight times as large, in r²SCAN at the lower cutoff and with no new search. Some bare vacancies then gave their electrons to the band, and fell by 0.4 to 1.5 eV (30% of r²SCAN's gap or more), so the small cell can hold forms that a film wouldn't. They were all three neutral ones whose filled level lay within 0.3 eV of the conduction edge, three of 13 from there to 0.7, and seven of nine at +1 within 0.6, but none of 13 deeper forms. With electrons kept at the defect, 39 levels moved by 0.05 eV (root mean square; 4% of that gap), and 81 formation energies by 0.06, but 20 others, in which more than five atoms move over 0.5 Å, by 0.18 (15%). Those tests were made before starts that rearrange the film were added at −1. With about twice the starts, that form's energy then stayed within 0.05 eV at 11 of 16 sites, fell at two, by up to 0.7 eV (about half of r²SCAN's gap), and rose at three, by up to 0.5. In cells eight times as large, 20 forms with two electrons trapped beside one H were relaxed again too. Five of the nine whose filled level lay over r²SCAN's conduction edge or within 0.3 eV of it gave them to the band, but none of 11 deeper ones. With their electrons kept, their levels moved by 0.05 eV (root mean square; 3% of r²SCAN's gap).", "lab_check": "Nothing that this method gives for defects in this film has been checked against measurements. Against six measured amorphous oxides with Sn or Mg, HSE06's gaps were on average 31% too narrow, and HISS's and DD-PBE0's 12 and 15% off (root mean squares). What follows is of the same method in oxides of In, Ga and Zn alone. We found no measured thermodynamic level or formation energy of this defect in an amorphous film, so those and their trends with composition are unchecked. In crystalline ZnO, r²SCAN makes H on an O site a shallow donor, as is observed. Five of hydrogen's harmonic wavenumbers in crystalline ZnO and In₂O₃ were 5.3% from measured ones in r²SCAN (root mean square, with the stretches' anharmonicity taken out), which just misses our bar of 5%. This defect's two were 8% low and 5% high. HSE06's gap of amorphous InGaZnO₄ is 21% under measured ones, and DD-PBE0's and HISS's are 8 to 9% over.", "cell": {"atoms": "In33 Al11 Zn22 O88", "side_Å": 12.46, "film's_density_g/cm³": 5.88}, "site": "cell 4, site 86 (InZn3), an O that was chosen at random, apart from its cell's others", "that_O_in_the_perfect_film": {"its_metals_(and_how_many_O_each_has)": "Zn at 1.96 Å (4 O), Zn at 1.97 Å (4 O), Zn at 2.10 Å (4 O), In at 2.22 Å (6 O)", "Bader_charge_e": -1.28, "electron's_potential_energy_over_the_mean_at_O_eV": -0.23, "atoms_within_3.5_Å_xyz": "O 0.00 0.00 0.00; Zn -0.60 1.80 0.47; Zn -1.67 -1.03 -0.11; Zn 0.85 -0.07 -1.92; In 1.96 -0.45 0.94; O 2.35 -1.11 -1.08; O -0.89 2.71 -1.29; O 1.86 1.65 -1.90; O 2.37 1.71 1.15; O -2.73 -0.27 -1.69; O -0.13 2.12 2.52; O -2.60 1.91 0.69; O 1.73 -2.53 1.27; O -2.87 -1.00 1.45; O -1.69 -2.89 -0.71; O 1.53 0.03 3.13"}, "cell's_gap_eV": {"r²SCAN": 1.28, "HSE06": 2.36, "DD-PBE0": 3.29, "HISS": 3.26, "HSE06, relaxed": 2.42}, "calculated_static_permittivity_in_the_correction": 13.8, "charges": [{"charge": "+1", "starting_structures": "28", "hydrogen_is": "H on metal", "hydrogen": [{"nearest_O_Å": 2.823, "its_metals": "Zn at 1.73 Å (3 O), Zn at 1.74 Å (3 O)", "Bader_charge_e": -0.46}], "from_the_chosen_site_Å": 0.52, "film's_change": {"furthest_move": "Zn by 0.51 Å", "move_over_0.5_Å": "1 Zn", "bonds_broken": "1 In–O", "bonds_made": "1 Zn–O"}, "atoms_within_3.5_Å_xyz": "H 0.00 0.00 0.00; Zn -1.33 -1.04 -0.41; Zn -0.27 1.70 0.21; In 2.56 -0.49 0.76; O 2.33 -1.03 -1.22; O -2.50 -1.05 1.15; O -2.25 1.88 0.41; O 0.27 2.06 2.18; O -0.46 2.61 -1.54; Zn 1.46 -0.14 -2.69; O -2.29 -0.32 -2.02; O -1.24 -2.89 -1.02; Al -2.92 0.65 1.47; O 2.77 1.66 0.85; O 1.96 -0.01 2.83", "H's_wavenumbers_cm⁻¹": [1289, 1002, 588], "formation_energy_eV": {"r²SCAN": 3.16, "HSE06": 3.11, "DD-PBE0": 3.51, "HISS": 3.59, "HSE06, relaxed": 3.12}, "of_which_the_images'_correction_in_r²SCAN_eV": 0.08, "to_add_for_a_free_energy_eV": {"note": "Those two gases can't be in equilibrium together. In H₂, water sets a far lower potential for O, which wasn't calculated."}}, {"charge": "0", "starting_structures": "9, of which 7 gave electrons to the conduction band", "hydrogen_is": "H on metal", "hydrogen": [{"nearest_O_Å": 2.916, "its_metals": "Zn at 1.63 Å (3 O)", "Bader_charge_e": -0.47}], "trapped_electrons": {"of_the_highest_filled_level": "In with 4 O has 20% (and gains 0.41 e)"}, "from_the_chosen_site_Å": 0.46, "film's_change": {"furthest_move": "In by 1.63 Å", "move_over_0.5_Å": "1 In and 7 Zn", "bonds_broken": "2 In–O and 4 Zn–O", "bonds_made": "1 In–O and 5 Zn–O"}, "trapped_electrons'_Kohn–Sham_level_eV": {"r²SCAN": 0.16, "HSE06": -0.2, "DD-PBE0": -0.96, "HISS": -0.53, "HSE06, relaxed": -0.55}, "formation_energy_eV": {"r²SCAN": 5.01, "HSE06": 4.88, "DD-PBE0": 4.94, "HISS": 5.31, "HSE06, relaxed": 4.85}}, {"charge": "−1", "starting_structures": "74, of which 43 gave electrons to the conduction band, 2 went to another place or bonding and 5 trapped their charge elsewhere in the film", "hydrogen_is": "H on metal", "hydrogen": [{"nearest_O_Å": 2.932, "its_metals": "Zn at 1.71 Å (3 O), Zn at 1.79 Å (3 O)", "Bader_charge_e": -0.48}], "trapped_electrons": {"of_the_highest_filled_level": "In with 3 O has 20% (and gains 0.77 e), In with 5 O has 12% (and gains 0.45 e)", "closest_of_those_metals": "In–In at 2.67 Å, against 3.68 in the perfect film"}, "from_the_chosen_site_Å": 0.5, "film's_change": {"furthest_move": "In by 1.66 Å", "move_over_0.5_Å": "1 In, 6 Zn and 3 O", "bonds_broken": "3 In–O and 4 Zn–O", "bonds_made": "1 In–O and 4 Zn–O"}, "atoms_within_3.5_Å_xyz": "H 0.00 0.00 0.00; Zn -1.32 -1.04 -0.30; Zn -0.26 1.75 0.22; In 2.71 -0.55 0.69; O -2.25 1.80 0.52; O -2.47 -1.07 1.31; O 2.44 -1.18 -1.26; O -0.48 2.56 -1.54; O -2.30 -0.36 -1.94; Zn 1.45 -0.21 -2.67; O 0.54 2.41 1.87; O -1.26 -2.90 -0.92; O 1.96 0.03 2.71; Al -3.03 0.60 1.55; O 2.97 1.58 0.81", "H's_wavenumbers_cm⁻¹": [1278, 957, 597], "trapped_electrons'_Kohn–Sham_level_eV": {"r²SCAN": -0.41, "HSE06": -1.03, "DD-PBE0": -1.87, "HISS": -1.58, "HSE06, relaxed": -1.08}, "formation_energy_eV": {"r²SCAN": 5.0, "HSE06": 4.54, "DD-PBE0": 4.18, "HISS": 4.45, "HSE06, relaxed": 4.52}, "of_which_the_images'_correction_in_r²SCAN_eV": 0.08, "to_add_for_a_free_energy_eV": {"note": "Those two gases can't be in equilibrium together. In H₂, water sets a far lower potential for O, which wasn't calculated."}}], "level_(+1/−1)_from_the_conduction_edge_eV": {"r²SCAN": 0.92, "HSE06": 0.72, "DD-PBE0": 0.34, "HISS": 0.43, "HSE06, relaxed": 0.7}, "stable_charge_at_the_conduction_edge,_before_any_hop": {"r²SCAN": "+1", "HSE06": "+1", "DD-PBE0": "+1", "HISS": "+1", "HSE06, relaxed": "+1"}, "those_methods_agree_on_it": true, "notes": ["At charge 0, in r²SCAN, HSE06, HISS and relaxed HSE06, the highest filled level lies over the conduction edge or within 0.6 eV of it, so in a larger cell the band may take its electrons.", "At charge 0, the program warns of unconfirmed_state in HSE06, DD-PBE0 and HISS.", "At charge −1, the film doesn't go back once the defect is undone, but in r²SCAN stays 0.08 eV over where it began."], "note_on_the_runs": "A run of rough relaxations has up to four, with the time of all and the steps of the longest.", "run_times": ["rough r²SCAN relaxations of a search, in our DFT code, 46 runs (154 atoms): 74 to 2,377 s each on 4 vCPUs (AMD EPYC, AMD EPYC 9755, Intel Xeon).", "relaxations with a learned potential, and not DFT, 2 runs (154 atoms): 6 to 10 s each on one shared H100.", "r²SCAN relaxation and single point, in our DFT code, 5 runs (154 atoms): 128 to 436 s each on 8 vCPUs (AMD EPYC, AMD EPYC 9755, Intel Xeon).", "single points in HSE06, DD-PBE0, HISS, with the search for lower states, in our DFT code, 4 runs (154 atoms): 37 to 151 s each on one H100.", "HSE06 relaxation and single point, in our DFT code, 4 runs (154 atoms): 19 to 58 s each on one H100.", "r²SCAN force constants by finite differences, in our DFT code, 3 runs (154 atoms): 135 to 284 s each on 8 vCPUs (AMD EPYC, Intel Xeon).", "the molecule O₂ in each method, in our DFT code (2 atoms): 195 s on 8 vCPUs (AMD EPYC).", "the molecule H₂ in each method, in our DFT code (2 atoms): 158 s on 8 vCPUs (AMD EPYC).", "single points in r²SCAN, HSE06, DD-PBE0, HISS, with the search for lower states, in our DFT code (154 atoms): 97 s on one H100.", "single points in HSE06, with the search for lower states, in our DFT code (154 atoms): 32 s on one H100."]}